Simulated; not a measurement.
{"formula": "LaRhPtAl2", "space_group": "P4/nmm", "property": "optical response and colour of a metal", "method": {"name": "r²SCAN", "program": "dft", "known_error": "In our tests on 21 metals, its reflectance near 633 nm missed the measured one by 4 percentage points in the median, but by 19 to 28 in copper, TiN and AuAl₂, and in an earlier test by 38 in VN."}, "notes": ["The spectrum is that of independent particles, without local fields or spin–orbit coupling. The free electrons' damping isn't calculated, but taken as 0.1 eV. The transitions between bands are smeared by 0.1 eV, and their lifetimes, which would smooth peaks and dips, are left out.", "A reflectance is a flat surface's at normal incidence, and the colour is that of its mirror reflection in daylight. They and ε are means over polarisations. The film is free-standing and has that mean ε, and the sunlight is AM1.5G. The sphere is far smaller than the wavelength, and a value for a range is a mean over photon energy.", "r²SCAN misplaces the f levels of La, so the transitions from or to them are unreliable.", "The lowest plasmon is taken as the first energy at which ε₁ rises through zero with an ε₂ under 2, or under 5 if that zero is sharp. The strongest peak of energy loss can lie far higher. Over 8 eV ε₁ often grazes zero, so the plasmon can be many eV wide, and another zero could have counted. Its energy hasn't been tested against measurement."], "structure": {"origin_choice": 2, "cell": {"a": 4.358, "c": 10.07}, "sites": [["La", "2c", 0.25, 0.25, 0.2398], ["Rh", "2a", 0.75, 0.25, 0], ["Pt", "2c", 0.25, 0.25, 0.633], ["Al", "2b", 0.75, 0.25, 0.5], ["Al", "2c", 0.25, 0.25, 0.8841]], "relaxed_in": "r²SCAN", "starting_structure": "a calculated one from the Open Quantum Materials Database"}, "values": {"unscreened_plasma_energy_of_free_electrons_eV": 3.77, "least_unscreened_plasma_energy_over_polarisations_eV": 2.85, "polarisation_of_plasmon_and_onset": "across c", "lowest_plasmon_eV": 13.67, "interband_onset_eV": null, "reflectance_percent": {"450 nm": 50, "550 nm": 53, "633 nm": 54, "650 nm": 54}, "permittivity_at_633_nm": {"ε1": -2.3, "ε2": 16}, "interband_ε2": {"0.5 eV": 58, "0.75 eV": 51, "1 eV": 46, "1.25 eV": 30, "1.5 eV": 22, "2 eV": 16, "3 eV": 10, "5 eV": 6.4}, "plasmonic_quality_−ε1/ε2_at_633_nm": 0.14, "colour_CIELAB": {"L*": 78, "a*": 0, "b*": 3, "C*": 3}, "sunlight_absorbed_by_an_opaque_piece_percent": 41, "daylight_through_a_10_nm_film_percent": 28, "width_of_hyperbolic_range_eV": 0.0, "absorption_of_a_small_sphere_in_water_um2_per_um3": {"400 to 700 nm": 20, "700 to 1350 nm": 5.5}, "mean_interband_ε2_from_800_to_2500_nm": 41}, "ground_state": {"method": "r²SCAN", "program": "dft", "energy_above_hull_meV_per_atom": 21, "magnetic_order": "none"}, "notes_on_the_results": {"notes": ["The free electrons' plasma energy is 3.77 eV (4.2 across c and 2.8 along c). The plasmon is given for light polarised across c, where the crystal conducts best. That polarisation's ε₁ first rises through zero at 3.73 eV, but with an ε₂ of 8.0 that is too damped to count as a plasmon. The lowest zero that is sharp, or has little loss, is the plasmon at 13.67 eV.", "Up to 8 eV, the mean ε₂ of the transitions between bands has a local peak of 6.2 at 6.8 eV. For light polarised across c, the ε₂ of the transitions between bands is already over 1 at 0.3 eV, the lowest energy that is looked at, so no onset is given. A clear window, in which it stays under 1 just above the plasmon, is looked for only where the plasmon lies under 5 eV.", "At 633 nm, depending on the polarisation, it reflects 51% across c and 59% along c, a contrast of 8 points.", "The absorption of a small sphere of it in water has no strong, clear peak between 0.5 and 5 eV, but rises to 76 μm² per μm³ by 5 eV. The sphere's plasmon needs ε₁ near −3.5 and a small ε₂.", "From 5.60 eV to 6.71 eV, ε₁ is negative for one polarisation and positive for another, and that is the widest of several such stretches. But to count as hyperbolic it has to be larger in size than ε₂ in both, and no such range is 0.05 eV wide. Within that stretch it comes nearest at 6.19 eV, where ε is 1.2 + 5.5i across c and −0.99 + 4.6i along c."]}, "run_times": {"this_property": ["r²SCAN single point with independent-particle optics (10 atoms, 294 k-points, 147-point k-mesh for the optics, 154 bands, k·p interpolation between the k-points): 91 s on 4 vCPUs (AMD EPYC)."]}}